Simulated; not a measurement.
{"formula": "C16H10F4I2N6O2", "space_group": "P-1", "property": "band gap", "method": {"name": "HSE06, without phonons or spin–orbit coupling, but for the values that name the coupling", "program": "dft", "known_error": ""}, "notes": ["The change that spin–orbit coupling makes to the gap is from HSE06 made self-consistent with it.", "Coordinates of k are in the reciprocal axes of the conventional cell."], "caution": "The crystal's structure or ground state is in some doubt; see the notes after the results.", "values": {"band_gap_eV": 3.54, "gap_type": "indirect", "valence_top_at": "zone-boundary point k = (0.5, 0.5, 0.5)", "conduction_bottom_at": "zone-boundary point k = (0, 0.5, 0.5)", "least_direct_gap_eV": 3.68, "least_direct_gap_at": "Γ", "band_gap_with_spin_orbit_eV": 3.48, "least_direct_gap_with_spin_orbit_eV": 3.62}, "structure": {"cell": {"a": 5.17, "b": 5.736, "c": 15.896, "alpha": 85.12, "beta": 91.2, "gamma": 77.69}, "sites": [["C", "2i", 0.0008, 0.4564, 0.4166], ["C", "2i", 0.0514, 0.8594, 0.8723], ["C", "2i", 0.1544, 0.0357, 0.8275], ["C", "2i", 0.1346, 0.6652, 0.5267], ["C", "2i", 0.138, 0.6233, 0.442], ["C", "2i", 0.1793, 0.0726, 0.0727], ["C", "2i", 0.3574, 0.57, 0.8193], ["C", "2i", 0.4603, 0.746, 0.7742], ["H", "2i", 0.0693, 0.2236, 0.8325], ["H", "2i", 0.1879, 0.4234, 0.0486], ["H", "2i", 0.4328, 0.2218, -0.0009], ["H", "2i", 0.4446, 0.3818, 0.8161], ["H", "2i", 0.3726, 0.303, 0.2656], ["O", "2i", 0.2699, 0.8584, 0.0628], ["N", "2i", 0.1512, 0.6261, 0.8676], ["N", "2i", 0.2746, 0.254, 0.0375], ["N", "2i", 0.359, 0.9783, 0.7777], ["I", "2i", 0.3476, 0.796, 0.3552], ["F", "2i", -0.0096, 0.4139, 0.3352], ["F", "2i", 0.2665, 0.8204, 0.5556]], "relaxed_in": "r²SCAN+rVV10", "starting_structure": "a measured one from the Crystallography Open Database"}, "ground_state": {"method": "r²SCAN+rVV10", "program": "dft", "energy_above_hull_meV_per_atom": 314, "band_gap_eV": 2.65, "band_gap_with_spin_orbit_eV": 2.6, "magnetic_order": "none"}, "notes_on_the_results": {"notes": ["The remaining notes are on the crystal's structure and ground state.", "Its volume ends 8% smaller and its cell's a ends 8% shorter than in the measured structure from which it began. The calculation leaves out thermal and zero-point expansion."]}, "run_times": {"this_property": ["HSE06 single point with band energies (40 atoms, 24 k-points, bands at 4 k-points): 56 s on 32 vCPUs (Intel Xeon).", "HSE06 single point with band energies (40 atoms, 12 k-points, bands at 2 k-points): 25 s on 16 vCPUs (Intel Xeon).", "HSE06+SOC single point with band energies (40 atoms, 12 k-points, bands at 2 k-points): 2.0 min on 32 vCPUs (Intel Xeon).", "Together these used 99 vCPU-minutes."]}}